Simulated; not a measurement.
{"formula": "Ca5NpN5", "space_group": "C2/m", "property": "band gap", "method": {"name": "HSE06, without phonons or spin–orbit coupling", "program": "dft", "known_error": "We have no test on such magnets, and in our tests on four magnetic dioxides of actinides HSE06 missed the measured gap by 0.3 eV on average."}, "notes": ["Whether the gap is direct is judged in the zone of the magnetic cell, which is twice as large as the crystal's primitive cell and folds its bands.", "Spin–orbit coupling, which is left out, splits a partly filled f shell, and may change this gap markedly.", "The remaining notes are on the crystal's structure and ground state.", "A partly filled 5f shell has several states in r²SCAN, and a calculation can end in one that is up to 0.1 eV per atom above the lowest, with another gap and another ranking of the magnetic orders.", "The ground state's moments on neptunium are the spins alone, without the orbital moments that spin–orbit coupling brings. The real moments on neptunium, and their order, may be quite different, or they may vanish.", "r²SCAN puts the filled 5f levels of neptunium too high and the empty ones too low, so the real gap may be much wider than r²SCAN's.", "r²SCAN can choose the wrong magnetic order, or give one to a crystal that really has none."], "values": {"band_gap_eV": 1.73, "gap_type": "indirect", "least_direct_gap_eV": 1.82, "band_gap_with_spin_orbit_eV": null}, "structure": {"cell": {"a": 11.051, "b": 4.901, "c": 6.895, "beta": 108.8}, "sites": [["Ca", "2a", 0, 0, 0], ["Ca", "4i", 0.319, 0, 0.1767], ["Ca", "4i", 0.3298, 0, 0.6542], ["Np", "2c", 0, 0, 0.5], ["N", "2d", 0, 0.5, 0.5], ["N", "4i", 0.1411, 0, 0.3495], ["N", "4i", 0.1505, 0, 0.8005]], "relaxed_in": "r²SCAN", "starting_structure": "a calculated one from the Alexandria database"}, "ground_state": {"method": "r²SCAN", "program": "dft", "energy_above_hull_meV_per_atom": 11, "band_gap_eV": 1.27, "band_gap_with_spin_orbit_eV": 0.59, "magnetic_order": "antiferromagnetic"}, "notes_on_the_results": {"notes": ["HSE06 with spin–orbit coupling isn't set up here for magnets. The change that the coupling makes in r²SCAN would leave a gap of 1.05 eV, but what it does to this partly filled shell there needn't hold in HSE06."]}, "run_times": {"this_property": ["HSE06 single point with band energies, 2 runs (22 atoms, 24 k-points, bands at 8 k-points, spin-polarised): 14 to 21 min each on 16 vCPUs (Intel Xeon).", "PBEsol+U single point, 2 runs (22 atoms, 8 k-points, spin-polarised): 32 to 49 s each on 4 vCPUs (Intel Xeon).", "PBEsol+U search for the lowest filling of the orbitals (22 atoms, 8 k-points, spin-polarised, light settings): 37 s on 4 vCPUs (Intel Xeon).", "Together these used 9.5 vCPU-hours."]}}